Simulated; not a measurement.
{"film": "amorphous In–Ga–Zn oxide (In:Ga:Zn = 2:1:3)", "defect": "a proton", "series": "Protons in whole cells of amorphous In–Ga–Zn oxides, from film to film", "method": "Plane-wave PAW DFT in our DFT code, at the one k-point (¼, ¼, ¼) and at the film's own fixed lattice. r²SCAN found the structures, with the middle of a smooth cutoff at 330 eV in the searches and then at 540 eV. HSE06, DD-PBE0 and HISS are single points at those structures, at 510 eV. DD-PBE0 has 1/ε∞ = 0.26 of exact exchange, by the film's calculated ε∞, and HISS is a double range-separated hybrid. An even number of electrons was relaxed without spin, and then tested for a lower magnetic state in r²SCAN, but not in the hybrids. \"HSE06, relaxed\" has each structure converged again in HSE06. The search alone was at the k-point (½, ½, ½). A site is named by the metals about its O in the perfect film. The proton was relaxed from three starts on every O, and from more on the lower ones, with no anneal of the film. The hydride was relaxed in holes throughout the cell, and again about the lowest. A minimum or a hop wasn't kept if its atoms that move over 0.5 Å are 20 or more, and form a chain across the cell, and so join their own images. A glass can relax for good when it's disturbed. So at low or limiting minima the defect was undone and the film relaxed, and any gain of over 0.05 eV was added back there, and at each minimum that is nearer to that film than to the first. That test can miss a gain, so a low site may still owe some of its depth to one. It can also find a gain that a form hadn't taken, which puts that form too high. At −1, H was also searched throughout the cell as a hydroxyl beside two electrons that metals trap, mostly by drawing two metals together as the O between them made way. That search was at (¼, ¼, ¼), and passed over any form whose undoing left the glass itself lower. Each such form has its own correction for images. It had no hops, so how fast it arises is unknown. Hops between those minima were then tried in rounds, the likeliest to carry the flow first, by nudged elastic bands or from guessed saddles, and each saddle was converged and relaxed down both sides. It gets the lesser of their gains, and lies no lower than either. A converged elastic band also joins its own ends, at its top, and a low one that failed to was run longer, with twice the images. A band can step over a narrow saddle or a gain, or pass through a minimum or a hop that spans the cell, and so may join its ends too low. The search paired only minima whose O lie within 3.5 Å in the perfect film, and tried at most two hops between two O. But the film can shift two O together, so a last stage also allowed pairs whose O lie further apart, and any hop that was guessed to be low. It tried those that were likely to lower the way across, in up to six rounds. The long-range barrier is the top of the lowest way that was found from a site to its own periodic image, over the cell's lowest site, without the zero-point energy. The diffusivity D is that of one defect in equilibrium on the whole periodic network, as the mean of three axes. The search aims at the lowest way in any direction, so D is often that of one channel, which repeats from cell to cell. Rates are from harmonic transition-state theory with quantum modes and no thermal expansion, times Skodje and Truhlar's tunnelling factor for a parabolic barrier. A prefactor is one saddle's rate divided by exp(−barrier/kT), so it includes the zero-point energy, which the barrier leaves out. Every method's rate has r²SCAN's prefactor, in which any other mode within 15 cm⁻¹ of zero counts as 15. The modes are the whole cell's, at the search's settings. A site's share of the time includes its vibrations' free energy, and a rate from the lowest site counts only for that site's share. Only the sites and saddles that matter most were converged at 540 eV, and have their own hybrids and modes. The rest keep the search's energies, moved as those moved on average, though a hybrid can reorder them by a few tenths of an eV. A linear fit of ours, of the hybrids' energies to interatomic distances, then picked any further minima of charge +1 that a hybrid might put under the lowest, and up to three of those were converged too. One was passed over if it lay in another relaxed film, or if its own or a neighbour's undoing showed a gain in r²SCAN, or by that fit one of over half its depth in a hybrid. No value is the fit's. It also picked saddles to converge, where their assumed heights made a hybrid's way across seem too low or too high. A step's free energy is never taken as lower than that of either end. Where unconverged minima more than halved D in that way, the weightiest were converged too. A missed hop would make D too low, and a missed deeper site too high. A real film also has rarer and deeper sites than one cell, and other defects that trap, so fewer defects should move more slowly there. A formation energy has the Fermi level at the same method's conduction edge, with the atoms at rest, counts O from ½O₂ and H from ½H₂, and has Kumagai and Oba's correction for a charge's images, as the mean over the cell's converged structures at that charge. The level is the Fermi level at which the lowest forms that were found at the two charges tie, wherever they lie in the cell. It's counted from that edge, so one in the gap is negative. D at the edge is for the Fermi level at the conduction edge, if the proton freely becomes the cell's lowest hydride or, where that was searched, its lowest hydroxyl beside two trapped electrons, which are assumed not to move. It counts H's own three modes in each. A hydride can in fact hop, which may raise it by several decades where the (+1/−1) level is in the gap, while a lower form at −1 would lower it. In, Ga and Zn count as bonded to O within 2.65, 2.35 and 2.5 Å, and to H within 2.45, 2.2 and 2.25. A bond to O is broken or made if it passes that by 0.15 Å on both sides.", "film's_making": "The film is modelled by 7 cubic, periodic and stoichiometric cells of 162 atoms, with no surface and no hydrogen of their own. A learned potential cooled each from a melt, at 10 K/ps from 1,900 to 700 K, at no pressure. 3 more of this film's cells were dropped for beginning to crystallise. r²SCAN relaxed the cells to zero pressure, though a cube keeps a shear stress of about 1 GPa, and aged them: it put a vacancy (neutral, and +2) or a proton at each O, or a hydride beside each metal atom, relaxed, undid that and relaxed again, and kept any form that was over 0.04 eV lower with no O–O or metal–metal bond. A wider search can still find lower ones. A sputtered or ALD film isn't made so, and its structure may differ.", "known_errors": "In six cells of different compositions, r²SCAN's search went on with more starts at every O and about 70% more hops, but within its limits on which minima it pairs. That moved the barrier by at most 0.04 eV (3%), and D at 300 °C by at most 0.4 of a decade. An anneal by a learned potential, of 32 ps at up to 900 K, then led to a deeper site in two, by 0.12 and 0.18 eV (9 and 15% of the barrier, and about a decade in D), or in all six, by up to 0.5, if changes that span the cell count. In 14 cells the lowest site and the two weightiest saddles were converged again in a cell eight times as large, in r²SCAN at the lower cutoff and with no new search. The heights of 27 saddles moved by 0.12 eV (root mean square; 9% of the mean barrier), and by up to 0.3, while 1 didn't converge. None of those cells was of lowered density. Some of a site's depth in a hybrid may be a gain of the film's that r²SCAN lacks. The remaining tests were of single hops in such films. At the full cutoff and with opposite finite differences, 12 hops' r²SCAN prefactors moved by 0.08 of a decade (root mean square; 20%), but the harmonic approximation itself wasn't tested. At the same structures, 31 r²SCAN barriers differed in VASP by 0.05 eV (root mean square; 6%). Against the RPA at the same structures, 36 barriers of defects with H were on average 12% lower in r²SCAN, and 7 to 8% in HSE06 and DD-PBE0, while HISS's scattered by 12%. For 24 of bare vacancies, the root mean square difference was 5% in HSE06 and DD-PBE0, 10% in r²SCAN and 14% in HISS.", "lab_check": "For H⁺ in crystalline In₂O₃, HSE06's diffusivity at 450 °C was 6 times the measured one, within our bar of 30 times, but its activation energy was 44% (0.21 eV) too high, which misses our bar of 25%. In amorphous InGaZnO₄, HSE06's diffusivity (a geometric mean of eight cells) was off from four measured ones by a factor of 12 (from the logarithms' root mean square), within the bar of 30, being about 12 times too low at 100 °C and 19 times too high at 400. Its activation energy was 54% (0.44 eV) over the slope through those four, which misses the bar of 25%, and the other methods' were 46 to 68% over. The search was widened after the first comparison, in which HSE06 had a factor of 14 and 61%. The four are from one study, by way of a later paper's figure, of films rich in H whose ratio we took to be 1:1:1, and don't lie on one line: deuterium's slope up to 200 °C is 0.89 eV, and H's from 300 °C is 1.29. In crystalline ZnO, where we set no bar as measured slopes disagree, HSE06's diffusivity at 300 °C was about 85 times two measured ones, which traps may lower. Models of films' anneals and transistors' drift that were built on like calculations have missed their tests against measurements.", "cell": {"name": "cell 3", "atoms": "In24 Ga12 Zn36 O90", "side_Å": 12.69, "film's_density_g/cm³": 6.06, "defects_per_cm³": "5e+20"}, "search": "408 relaxations and 376 tried hops (16 of them in the last stage) gave 319 minima and 296 saddles that were kept. Of those, 7 sites and 22 tops were converged at 540 eV and kept, which in r²SCAN at 300 °C have 96% of the defect's time and 58% of the resistance. The main ones are given.", "lowest_sites": [{"site": "O 129 (InZn3)", "hydrogen": [{"nearest_O_Å": 1.0, "next_O_Å": 1.69, "between_those_O_Å": 2.68, "nearest_O's_metals": "Zn at 2.06 Å (4 O), Zn at 2.07 Å (4 O), Zn at 2.07 Å (4 O)", "Bader_charge_e": 0.61}], "film's_change": {"furthest_move": "O by 1.20 Å", "move_over_0.5_Å": "3 O", "bonds_broken": "1 In–O, 1 Ga–O and 1 Zn–O", "bonds_made": "1 In–O"}, "over_the_lowest_eV": {"r²SCAN": 0.0, "HSE06": 0.04, "DD-PBE0": 0.04, "HISS": 0.09, "HSE06, relaxed": 0.01}, "share_of_the_defect's_time_in_r²SCAN": {"100 °C": "34%", "400 °C": "16%"}}, {"site": "O 129 (InZn3)", "hydrogen": [{"nearest_O_Å": 1.007, "next_O_Å": 1.65, "between_those_O_Å": 2.63, "nearest_O's_metals": "Zn at 1.96 Å (4 O), Zn at 2.04 Å (4 O), Zn at 2.08 Å (4 O)", "Bader_charge_e": 0.62}], "film's_change": {"furthest_move": "O by 1.32 Å", "move_over_0.5_Å": "3 O and 2 Zn", "bonds_broken": "1 In–O, 1 Ga–O and 3 Zn–O", "bonds_made": "1 In–O and 3 Zn–O"}, "over_the_lowest_eV": {"r²SCAN": 0.04, "HSE06": 0.0, "DD-PBE0": 0.0, "HISS": 0.0, "HSE06, relaxed": 0.0}, "share_of_the_defect's_time_in_r²SCAN": {"100 °C": "57%", "400 °C": "51%"}}], "lowest_way_across_in_r²SCAN": {"steps": 35, "sites": "O 97 (In2Zn2), O 117 (In2Zn2), O 136 (InGaZn2), O 75 (In3Zn), O 145 (In2Zn2), O 137 (In2Zn2), O 129 (InZn3), O 79 (In2Zn), O 115 (Ga2Zn), O 111 (Zn4), O 146 (In2Zn2), O 102 (InZn3), O 109 (In2Zn2), O 97 (In2Zn2)"}, "limiting_steps": [{"step": "the proton turns on its O", "top": "a saddle", "sites": ["In2Zn2"], "H_moves_Å": 1.62, "film's_change": {"furthest_move": "Zn by 0.89 Å", "move_over_0.5_Å": "2 Zn and 1 O", "bonds_broken": "1 In–O and 2 Zn–O", "bonds_made": "1 Zn–O"}, "hydrogen": [{"nearest_O_Å": 0.969, "next_O_Å": 2.24, "between_those_O_Å": 2.81, "nearest_O's_metals": "Zn at 2.06 Å (4 O), Zn at 2.16 Å (5 O), In at 2.31 Å (6 O)", "Bader_charge_e": 0.54}], "atoms_within_3.5_Å_of_the_moving_H_xyz": "H 0.00 0.00 0.00; O 0.72 0.46 -0.45; Zn -0.95 1.70 -1.02; O -2.00 0.00 -1.00; O -0.47 -0.35 2.18; Zn 1.63 1.16 1.26; In 1.62 -1.67 -0.54; In -2.14 -0.66 0.97; O -0.12 -2.43 -1.41; O 2.75 -0.49 1.01; O 1.06 -2.76 1.31; O -1.81 2.66 0.40; In -1.39 -1.35 -2.68; O 0.57 2.40 2.33; In 1.46 1.00 -2.94; O 0.18 2.62 -2.25", "imaginary_wavenumber_cm⁻¹": 256, "over_the_lowest_site_eV": {"r²SCAN": 1.06, "HSE06": 1.15, "DD-PBE0": 1.16, "HISS": 1.33, "HSE06, relaxed": 1.14}, "prefactor_from_r²SCAN's_lowest_site_THz": {"100 °C": 120.0, "200 °C": 110.0, "300 °C": 100.0, "400 °C": 100.0}, "share_of_the_network's_resistance_in_r²SCAN": {"100 °C": "22%", "400 °C": "6%"}}, {"step": "the proton turns on its O", "top": "a saddle", "sites": ["In2Zn"], "H_moves_Å": 2.21, "film's_change": {"furthest_move": "Zn by 1.29 Å", "move_over_0.5_Å": "1 Zn and 1 O", "bonds_broken": "2 Zn–O", "bonds_made": "1 In–O and 2 Zn–O"}, "hydrogen": [{"nearest_O_Å": 0.964, "next_O_Å": 2.6, "between_those_O_Å": 3.4, "nearest_O's_metals": "In at 2.12 Å (6 O), In at 2.16 Å (5 O)", "Bader_charge_e": 0.55}], "atoms_within_3.5_Å_of_the_moving_H_xyz": "H 0.00 0.00 0.00; O -0.54 -0.38 0.70; Zn 0.87 2.42 -0.33; O -0.12 1.81 -1.86; In 0.70 -1.33 2.14; In -2.52 -0.78 -0.06; Zn 0.51 0.13 -2.64; O 1.91 -0.93 -1.75; O 1.48 2.13 1.51; O 2.65 -0.86 1.41; O -2.83 1.03 -1.14; O -1.76 -2.58 -0.78; Zn 2.71 -1.93 -0.20; O -1.83 2.38 1.47; In 3.19 1.03 0.92; O 2.81 1.81 -0.99", "imaginary_wavenumber_cm⁻¹": 251, "over_the_lowest_site_eV": {"r²SCAN": 1.01, "HSE06": 1.12, "DD-PBE0": 1.13, "HISS": 1.28, "HSE06, relaxed": 1.12}, "prefactor_from_r²SCAN's_lowest_site_THz": {"100 °C": 220.0, "200 °C": 200.0, "300 °C": 190.0, "400 °C": 190.0}, "share_of_the_network's_resistance_in_r²SCAN": {"100 °C": "4%", "400 °C": "9%"}}, {"step": "the proton moves to another O", "top": "a saddle", "sites": ["InZn3", "In2Zn2"], "H_moves_Å": 1.89, "film's_change": {"furthest_move": "O by 0.82 Å", "move_over_0.5_Å": "2 O", "bonds_broken": "1 In–O", "bonds_made": "2 Zn–O"}, "hydrogen": [{"nearest_O_Å": 1.187, "next_O_Å": 1.29, "between_those_O_Å": 2.43, "nearest_O's_metals": "Zn at 1.94 Å (4 O), Zn at 2.00 Å (4 O), In at 2.25 Å (6 O)", "Bader_charge_e": 0.61}], "atoms_within_3.5_Å_of_the_moving_H_xyz": "H 0.00 0.00 0.00; O -0.98 -0.45 0.50; O 0.83 0.91 -0.38; Zn -0.02 -0.54 2.18; In -1.53 1.66 -0.09; Zn 1.69 -0.75 -1.56; O 1.69 -1.94 -0.02; Zn 2.60 1.41 0.26; Zn -2.40 -1.86 0.51; Zn 0.95 1.87 -2.25; O 1.04 0.88 2.86; O 0.82 0.08 -3.07; O -1.60 2.03 2.07; O -0.62 2.85 -1.70; In 0.46 -3.42 0.57", "imaginary_wavenumber_cm⁻¹": 1080, "over_the_lowest_site_eV": {"r²SCAN": 1.32, "HSE06": 1.22, "DD-PBE0": 1.24, "HISS": 1.35, "HSE06, relaxed": 1.22}, "prefactor_from_r²SCAN's_lowest_site_THz": {"100 °C": 23000.0, "200 °C": 7300.0, "300 °C": 3800.0, "400 °C": 2600.0}, "share_of_the_network's_resistance_in_r²SCAN": {"100 °C": "6%", "400 °C": "6%"}}, {"step": "the proton moves to another O", "top": "a saddle", "sites": ["In2Zn2", "In2Zn2"], "H_moves_Å": 2.21, "film's_change": {"furthest_move": "O by 0.55 Å", "move_over_0.5_Å": "1 O and 1 In", "bonds_broken": "1 In–O", "bonds_made": "1 In–O and 1 Zn–O"}, "hydrogen": [{"nearest_O_Å": 1.205, "next_O_Å": 1.26, "between_those_O_Å": 2.41, "nearest_O's_metals": "Zn at 1.95 Å (4 O), In at 2.19 Å (6 O), In at 2.24 Å (6 O), Zn at 2.35 Å (4 O)", "Bader_charge_e": 0.59}], "atoms_within_3.5_Å_of_the_moving_H_xyz": "H 0.00 0.00 0.00; O 0.06 0.61 -1.04; O -0.52 -0.33 1.11; In -2.05 0.29 -0.36; Zn 1.47 -0.28 1.57; O 2.10 -1.12 -0.07; Zn 0.38 2.43 -0.43; In 2.02 0.41 -2.01; O -1.81 -1.60 -1.63; Zn 1.37 -2.88 0.35; O -0.10 2.93 1.33; Zn -0.14 -2.25 -2.31; Zn -1.01 0.81 -3.12; Zn -1.43 1.68 2.58; O -2.87 1.61 1.17", "imaginary_wavenumber_cm⁻¹": 1083, "over_the_lowest_site_eV": {"r²SCAN": 1.15, "HSE06": 1.26, "DD-PBE0": 1.27, "HISS": 1.47, "HSE06, relaxed": 1.25}, "prefactor_from_r²SCAN's_lowest_site_THz": {"100 °C": 15000.0, "200 °C": 4700.0, "300 °C": 2400.0, "400 °C": 1600.0}, "share_of_the_network's_resistance_in_r²SCAN": {"100 °C": "3%", "400 °C": "2%"}, "sets_the_barrier_in": ["r²SCAN", "HSE06", "DD-PBE0", "HISS", "HSE06, relaxed"]}], "long-range_barrier_eV": {"r²SCAN": 1.15, "HSE06": 1.26, "DD-PBE0": 1.27, "HISS": 1.47, "HSE06, relaxed": 1.25}, "its_range_across_methods": {"eV": 0.32, "percent_of_their_mean": 25}, "that_barrier_plus_the_lowest_site's_formation_energy_eV": {"r²SCAN": -0.01, "HSE06": 0.19, "DD-PBE0": 0.53, "HISS": 0.59, "HSE06, relaxed": 0.23}, "level_(+1/−1)_between_the_lowest_forms,_with_H⁻_alone_at_−1,_from_the_conduction_edge_eV": {"r²SCAN": 0.95, "HSE06": 0.86, "DD-PBE0": 0.52, "HISS": 0.6, "HSE06, relaxed": 0.82}, "that_level_with_the_lower_of_H⁻_and_a_hydroxyl_beside_two_trapped_electrons_eV": {"r²SCAN": 0.74, "HSE06": 0.65, "DD-PBE0": 0.31, "HISS": 0.46, "HSE06, relaxed": 0.61}, "methods_agree_on_that_one's_sign": true, "diffusivity": {"100 °C": {"log10_of_D_in_cm²/s": {"r²SCAN": -15.1, "HSE06": -16.5, "DD-PBE0": -16.7, "HISS": -19.0, "HSE06, relaxed": -16.4}, "range_in_decades": 4.0, "log10_of_D_at_the_edge": "the same", "proton's_over_deuteron's_in_r²SCAN": 1.6}, "200 °C": {"log10_of_D_in_cm²/s": {"r²SCAN": -12.1, "HSE06": -13.2, "DD-PBE0": -13.4, "HISS": -15.2, "HSE06, relaxed": -13.2}, "range_in_decades": 3.1, "log10_of_D_at_the_edge": "the same", "proton's_over_deuteron's_in_r²SCAN": 1.6}, "300 °C": {"log10_of_D_in_cm²/s": {"r²SCAN": -10.2, "HSE06": -11.1, "DD-PBE0": -11.2, "HISS": -12.7, "HSE06, relaxed": -11.0}, "range_in_decades": 2.5, "log10_of_D_at_the_edge": "the same", "proton's_over_deuteron's_in_r²SCAN": 1.5}, "400 °C": {"log10_of_D_in_cm²/s": {"r²SCAN": -8.9, "HSE06": -9.6, "DD-PBE0": -9.7, "HISS": -10.9, "HSE06, relaxed": -9.6}, "range_in_decades": 2.0, "log10_of_D_at_the_edge": "the same", "proton's_over_deuteron's_in_r²SCAN": 1.4}}, "Arrhenius_fit_of_D": {"activation_energy_eV": {"r²SCAN": 1.03, "HSE06": 1.15, "DD-PBE0": 1.17, "HISS": 1.35, "HSE06, relaxed": 1.14}, "log10_of_D0_in_cm²/s": {"r²SCAN": -1.2, "HSE06": -1.0, "DD-PBE0": -0.9, "HISS": -0.8, "HSE06, relaxed": -1.0}}, "notes": ["The defect was undone at 84 minima of charge +1, and the film gained under 0.05 eV at each.", "At 1 of the converged sites and tops the run in relaxed HSE06 failed or moved away, so the HSE06 single point stands in, plus the others' mean change on relaxing."], "run_times": ["rough r²SCAN relaxations of a search, in our DFT code, 86 runs (162 atoms): 34 to 215 s each on 4 vCPUs (AMD EPYC, Intel Xeon).", "rough r²SCAN searches for saddles, from guesses or nudged elastic bands, with their descents, in our DFT code, 180 runs (163 atoms): 139 to 4,325 s each on 4 vCPUs (AMD EPYC, Intel Xeon).", "rough r²SCAN nudged elastic bands with twice the images, and their saddles and descents, in our DFT code (163 atoms): 480 s on 8 vCPUs (AMD EPYC).", "rough r²SCAN searches for saddles, from guesses or nudged elastic bands, with their descents, in our DFT code, 16 runs (163 atoms): 70 to 743 s each on 8 vCPUs (AMD EPYC, Intel Xeon).", "rough r²SCAN relaxations of a search, in our DFT code, 4 runs (162 atoms): 48 to 112 s each on 8 vCPUs (AMD EPYC, Intel Xeon).", "r²SCAN relaxation and single point, in our DFT code, 8 runs (163 atoms): 128 to 405 s each on 8 vCPUs (AMD EPYC, Intel Xeon).", "single points in HSE06, DD-PBE0, HISS, with the search for lower states, in our DFT code, 29 runs (163 atoms): 38 to 62 s each on one H100.", "HSE06 relaxation and single point, in our DFT code, 8 runs (163 atoms): 22 to 35 s each on one H100.", "the whole cell's rough r²SCAN force constants, by finite differences, in our DFT code, 28 runs (163 atoms): 118 to 185 s each on one H100.", "r²SCAN saddle search and single point, in our DFT code, 21 runs (163 atoms): 190 to 774 s each on 8 vCPUs (AMD EPYC, Intel Xeon).", "HSE06 saddle search and single point, in our DFT code, 21 runs (163 atoms): 28 to 66 s each on one H100.", "the molecule H₂ in each method, in our DFT code (2 atoms): 46 s on one H200."]}